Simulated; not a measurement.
{"formula": "C8H12FeN2O4S", "space_group": "Pmc2_1", "property": "altermagnetism and spin splitting", "method": {"name": "r²SCAN+rVV10", "program": "dft", "known_error": "Its classing of a given order agreed with a second analysis for all 137 antiferromagnets in our tests, so it is as sure as the calculated order and structure."}, "notes": ["In the calculated order, spins are opposed in all of the Fe–Fe pairs at 4.84 Å and in none at 5.02 Å. The real crystal's pattern can be another.", "The remaining notes are on the crystal's structure and ground state.", "Without a U, the gap in r²SCAN+rVV10 of a compound with moments on an open d shell can be several times too narrow.", "r²SCAN+rVV10 can choose the wrong magnetic order, or give one to a crystal that really has none."], "structure": {"cell": {"a": 10.848, "b": 4.837, "c": 9.603}, "sites": [["N", "4c", 0.3438, 0.0664, 0], ["H", "2a", 0, 0.1346, 0.3644], ["H", "2a", 0, 0.6078, 0.2161], ["H", "4c", 0.1977, 0.4216, 0.1311], ["H", "4c", 0.2158, 0.2166, 0.422], ["H", "4c", 0.2382, 0.0793, 0.8206], ["H", "4c", 0.3376, -0.025, 0.6037], ["H", "4c", 0.364, 0.2717, -0.0058], ["Fe", "2b", 0.5, 0.1516, 0.4154], ["C", "2a", 0, 0.0313, 0.9408], ["C", "2a", 0, 0.4457, 0.1379], ["C", "4c", 0.1122, 0.1329, 0.989], ["C", "4c", 0.1118, 0.3421, 0.089], ["C", "4c", 0.2276, 0.0076, 0.9281], ["O", "2b", 0.5, 0.1064, 0.7474], ["O", "2b", 0.5, 0.4506, 0.5696], ["O", "4c", 0.3897, 0.4596, 0.286], ["S", "2b", 0.5, 0.4102, 0.7236]], "relaxed_in": "r²SCAN+rVV10", "starting_structure": "a measured one from the Crystallography Open Database"}, "values": {"is_altermagnet": false, "largest_spin_moment_within_a_sphere_μB": 3.39, "best_other_order_less_best_altermagnet_meV_per_magnetic_atom": -1.8}, "ground_state": {"method": "r²SCAN+rVV10", "program": "dft", "energy_above_hull_meV_per_atom": 163, "magnetic_order": "antiferromagnetic"}, "notes_on_the_results": {"notes": ["It isn't an altermagnet, since a translation takes one spin's atoms to the other's, which makes the two spins' bands the same at every k-point. Of the orders that were searched, the best altermagnet lies 1.8 meV per Fe higher. That compares the best order of each sort on the structure and k-points of the search's rougher runs, and so leaves out what each gains by relaxing."]}}